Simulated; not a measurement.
{"formula": "SrHfS3", "space_group": "Pnma", "property": "surface energy and band edges", "of": {"face": "(0 1 0)", "terminations": ["SrS, with S at 1.97 Å beneath it as cut", "S, with Hf at 0.47 Å beneath it as cut"]}, "method": {"name": "r²SCAN on a slab, with HSE06 for the band edges that are marked so", "program": "dft", "known_error": "In our tests on ten faces, ionisation energies were on average 0.4 eV off in HSE06 and 0.8 in r²SCAN, and up to 1.1 and 1.7 too low (MgO), and seven faces' affinities 0.3 and 0.4 eV off on average, and up to 0.9 and 1.2; the surface energy is untested."}, "notes": ["The band edges are the crystal's own, and leave out the face's states in the gap, which either side may hold.", "The cut breaks 12.6 Sr–S (3.00 to 3.36 Å) and 4.2 Hf–S (2.52 Å) bonds per nm², for the two new faces together.", "The slab's two sides differ, so its energy and stress are their means, and any pair of numbers is in the order of the terminations.", "The slab is bare and stoichiometric. A learned potential (PET-OMat) chose its cut and starting positions, from which r²SCAN relaxed it, with its middle held. A reconstruction may have been missed.", "The remaining notes are on the crystal's structure and ground state.", "The gap in r²SCAN is typically 20 to 30% too narrow, by our tests.", "With spin–orbit coupling a gap in r²SCAN is usually too narrow, so it needn't be nearer the real one than the gap without."], "caution": "The crystal's structure or ground state is in some doubt; see the notes after the results.", "structure": {"cell": {"a": 7.088, "b": 9.746, "c": 6.741}, "sites": [["Sr", "4c", 0.0768, 0.25, 0.4768], ["Hf", "4a", 0, 0, 0], ["S", "4c", 0.4823, 0.25, 0.5941], ["S", "8d", 0.1981, 0.548, 0.694]], "relaxed_in": "r²SCAN", "starting_structure": "a calculated one from the Materials Project", "slab": {"atoms": 60, "thickness_A": 29.2, "surface_cell": {"a": 6.74, "b": 7.09, "gamma": 90.0}}}, "values": {"mean_surface_energy_J_per_m2": 0.68, "ionisation_energy_eV": [4.44, 6.62], "electron_affinity_eV": [2.62, 4.81], "ionisation_energy_hse06_eV": [4.79, 6.93], "electron_affinity_hse06_eV": [2.47, 4.6], "filled_surface_states_above_valence_top_eV": 0.67, "mean_tensile_surface_stress_averaged_over_directions_N_per_m": 0.8, "outer_atoms_move_out_from_slab_middle_A": [{"Sr": -0.36, "S": 0.07}, {"S": 0.04}]}, "ground_state": {"method": "r²SCAN", "program": "dft", "energy_above_hull_meV_per_atom": 7, "magnetic_order": "none"}, "notes_on_the_results": {"notes": ["The values leave out spin–orbit coupling, which takes the crystal's gap from 1.82 to 1.71 eV, and can move both band edges.", "The remaining notes are on the crystal's structure and ground state.", "The crystal lies 7 meV per atom above another structure of this formula, one from OQMD in space group Pnma too but with its atoms arranged differently."]}, "run_times": {"this_property": ["The learned potential PET-OMat, first guess at the structure, which DFT may not use (20 atoms): 10 s on 4 vCPUs (AMD EPYC).", "The learned potential PET-OMat, screening and relaxations of candidate slabs, 3 runs (at most 128 atoms): from 62 s (1 face) to 6.3 min (13 faces) on 16 vCPUs, summing to 9.0 min.", "r²SCAN relaxation in a fixed cell, 6 runs (cell with vacuum): from 32 s (40 atoms, 6 k-points, 4 steps) to 85 s (60 atoms, 9 k-points, 6 steps) on 16 vCPUs (AMD EPYC), summing to 5.2 min.", "r²SCAN single point, 7 runs (9 k-points, cell with vacuum): from 20 s (40 atoms) to 46 s (60 atoms) on 16 vCPUs (AMD EPYC), summing to 3.9 min.", "r²SCAN single point, 6 runs: from 18 s (20 atoms, 3×3×3 k-mesh) to 71 s (40 atoms, 4 k-points, cell with vacuum) on 4 vCPUs (AMD EPYC), summing to 4.4 min.", "r²SCAN single point with band energies, 3 runs (60 atoms, 9 k-points, cell with vacuum): from 1.8 min (bands at 16 k-points) to 2.3 min (bands at 14 k-points) on 16 vCPUs (AMD EPYC), summing to 6.2 min.", "r²SCAN single point with band energies, 2 runs (20 atoms, bands at 1 k-point): 17 s (3×3×3 k-mesh) and 20 s (24 k-points) on 4 vCPUs (AMD EPYC).", "HSE06 single point with band energies (20 atoms, 24 k-points, bands at 5 k-points): 46 s on 16 vCPUs (AMD EPYC).", "HSE06 single point, 3 runs (40 atoms, 4 k-points, cell with vacuum): 15 to 19 min each on 16 vCPUs, summing to 50 min.", "Together these used 20 vCPU-hours.", "These runs were for 3 cuts of its faces together."]}}